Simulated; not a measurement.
{"formula": "Cd4TeSe3", "space_group": "Pmm2", "property": "point defect", "of": {"defect": "Se on Cd's site", "site": ["Cd", "1a", 0, 0, 0]}, "method": {"name": "HSE06 supercell at one k-point, with the atoms held where r²SCAN+rVV10 left them after a search in PBEsol, and corrected for its size", "program": "VASP 6.6.1, with our DFT code for the band gap and the permittivities, and pydefect 0.10.1 for the correction", "known_error": "This sort of defect wasn't checked systematically, but donors' levels deeper than 0.1 eV were 0.3 eV from measured ones on average, and anion vacancies' 0.5 eV."}, "notes": ["Charges from +4 to −2 were calculated, in a supercell of 48 atoms whose images lie 10.7 Å apart. There, at one mean-value k-point, away from Γ, VASP relaxed 31 defect structures with PBEsol, and then, with r²SCAN+rVV10, the best at each charge that the defect held. A relaxation stops, often at its first step in the second functional, once it is predicted to gain under 4 meV more in the first or 8 meV in the second, and that gain is counted. One that runs out of steps may have up to 50 meV left. The size correction (after Kumagai and Oba) uses a static permittivity of 10.1 to 10.2 by axis. Of three sites it is on the one that is lowest at a charge of +4, by 0.30 and 0.49 eV in PBEsol. Its other charges were started only there, and on another site its levels may differ.", "Only the nearest neighbours are listed, so longer bonds may be left out.", "The remaining notes are on the crystal's structure and ground state.", "Without spin–orbit coupling, a narrow gap in r²SCAN+rVV10 of a compound of Sb, Te, Hg or Tl can be too wide as well as too narrow.", "With spin–orbit coupling a gap in r²SCAN+rVV10 is usually too narrow, so it needn't be nearer the real one than the gap without."], "caution": "Some of these results are doubtful; see the notes after them.", "structure": {"cell": {"a": 4.391, "b": 8.786, "c": 6.187}, "sites": [["Cd", "1a", 0, 0, 0], ["Cd", "1b", 0, 0.5, 0.038], ["Cd", "2h", 0.5, 0.2616, 0.5377], ["Te", "1c", 0.5, 0, 0.2792], ["Se", "1d", 0.5, 0.5, 0.278], ["Se", "2g", 0, 0.2585, 0.7789]], "relaxed_in": "r²SCAN+rVV10", "starting_structure": "a calculated one from the Materials Project"}, "values": {"host_band_gap_eV": 1.28, "stable_charges": [2, 1, 0], "transition_levels": [{"charges": "+2/+1", "above_valence_band_eV": 0.05, "below_conduction_band_eV": 1.23}, {"charges": "+1/0", "above_valence_band_eV": 0.29, "below_conduction_band_eV": 0.99}]}, "ground_state": {"method": "r²SCAN+rVV10", "program": "our DFT code", "energy_above_hull_meV_per_atom": 8, "magnetic_order": "none"}, "notes_on_the_results": {"notes": ["VASP then ran HSE06 on five of the defect's structures and on the perfect cell, with the atoms held. Those are the states that were stable in r²SCAN or might become so, and the hybrid hasn't tested any other charge. The valence-band top is the perfect cell's highest level, moved by r²SCAN's step from its k-point to the true top, and the gap of 1.3 eV is HSE06's by our DFT code. These values leave out spin–orbit coupling, which narrows the ground state's gap by 0.12 eV.", "As the Fermi level rises through the gap, the defect's charge goes from +2 to +1, then 0. (+2/+1) lies 0.05 eV above the valence-band top and 1.23 eV below the conduction-band bottom. (+1/0) lies 0.29 eV above the valence-band top and 0.99 eV below the conduction-band bottom. No negative state was found to be stable in the gap (though the crossing (0/−1) lies only 0.33 eV inside the conduction band).", "Counting from the valence-band top, the study from r²SCAN+rVV10's energies, in the same gap, has (+2/+1) at 0.03 eV; (+1/0) at 0.27 eV.", "At a charge of +2, it has 2 Se at 2.68 Å and 2 Te at 2.72 Å, where Cd had 2 Se at 2.65 Å and 2 Te at 2.79 Å. At a charge of +1, with one unpaired electron and 67% of the atoms' spin on two Se, it has 2 Te at 2.68 Å and 2 Se at 2.71 to 3.17 Å, where Cd had 2 Se at 2.65 Å and 2 Te at 2.79 Å, and lies 0.5 Å off the site. At a charge of 0, it has 2 Te at 2.68 Å and 1 Se at 2.73 Å, where Cd had 2 Se at 2.65 Å and 2 Te at 2.79 Å (of which 1 Se is now 3.57 Å away), and lies 1.1 Å off the site.", "That near the valence-band top, and at so high a charge, (+2/+1) may not lie in the gap at all, given the error of the correction for the cell's size."]}, "run_times": {"this_property": ["Our DFT code, r²SCAN single point, 2 runs (8 atoms): 9 s (54 k-points) and 18 s (144 k-points) on 4 vCPUs (Intel Xeon 6975P-C).", "Our DFT code, r²SCAN single point with band energies, 3 runs (8 atoms): from 12 s (96 k-points, bands at 4 k-points) to 24 s (108 k-points, bands at 4 k-points) on 4 vCPUs, summing to 55 s.", "Our DFT code, HSE06 single point (8 atoms, 90 k-points): 1.7 min on 16 vCPUs (AMD EPYC).", "Our DFT code, r²SCAN DFPT Γ-point phonons, permittivity and Born charges with their ground state (8 atoms, 96 k-points, 350-point k-mesh for the density and further k-points of its own for the field's response): 2.7 min on 16 vCPUs (Intel Xeon).", "pydefect, finite-size charge corrections, 33 runs: 2 to 3 s each on 4 vCPUs, summing to 72 s.", "Its runs, timed or not, include those on the perfect crystal, and the semilocal search for the defect's structures."]}}